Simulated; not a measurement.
{"formula": "CaSn", "space_group": "Cmcm", "property": "pair of antisites", "of": {"defect": "Ca and Sn on each other's sites", "charge": 0}, "method": {"name": "r²SCAN supercell, relaxed in a fixed cell", "program": "dft", "known_error": "It wasn't checked against measurement; in our tests larger cells changed it by up to 0.52 eV, and may change it by more where the two atoms aren't neighbours or leave their sites."}, "notes": ["Two nearby atoms of unlike elements, from among Ca and Sn, were exchanged in a supercell of 48 atoms that repeats every 11.5 Å, and all atoms were relaxed in the fixed cell.", "The values leave out spin–orbit coupling."], "values": {"energy_to_exchange_two_nearby_atoms_eV": 3.22}, "structure": {"cell": {"a": 4.818, "b": 11.522, "c": 4.37}, "sites": [["Ca", "4c", 0, 0.1335, 0.25], ["Sn", "4c", 0, 0.4155, 0.25]], "relaxed_in": "r²SCAN", "starting_structure": "a calculated one from the Materials Project"}, "ground_state": {"method": "r²SCAN", "program": "dft", "energy_above_hull_meV_per_atom": 0, "magnetic_order": "none"}, "notes_on_the_results": {"notes": ["The cheapest pair is Ca–Sn (3.25 Å), whose exchange takes 3.22 eV.", "The mean distance to the atoms that were nearest to each site goes from 3.34 to 3.23 Å with Sn on Ca's site (1 Ca and 6 Sn, which end at 3.09 to 3.28 Å) and from 3.03 to 3.14 Å with Ca on Sn's site (3 Sn). The distances that shorten by 0.4 Å or more, to under 3.6 Å, are 2 Ca–Sn from 3.77 to 3.32 Å. In all, 1 Sn and 1 Ca move by 0.6 to 0.8 Å.", "A learned potential (PET-OMat) gave DFT its first guesses, and found no other low minimum by pushing the atoms around this pair, leaving aside any in which it goes back. Also relaxed: Ca–Sn (3.30 Å), 0.25 eV higher; Ca–Sn (3.48 Å), 0.87 eV higher. That comparison is only on the relaxation's coarser k-points."]}, "run_times": {"this_property": ["The learned potential PET-OMat, relaxations of a supercell with an antisite pair (48 atoms, 3 defect positions): 46 s on 16 vCPUs (AMD EPYC).", "r²SCAN relaxation in a fixed cell, 4 runs (48 atoms, 16 k-points): from 22 s (4 steps) to 5.2 min (10 steps) on 16 vCPUs, summing to 8.0 min.", "r²SCAN single point, 2 runs (4 atoms): 10 s (192 k-points) and 24 s (1,152 k-points) on 4 vCPUs (Intel Xeon).", "r²SCAN single point (48 atoms, 96 k-points): 2.2 min on 16 vCPUs (Intel Xeon).", "Together these used 2.9 vCPU-hours.", "Its runs, timed or not, include those on the perfect crystal."]}}